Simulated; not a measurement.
{"formula": "SrLa2O4", "space_group": "Fd-3m", "property": "point defect", "of": {"defect": "Zr on La's site"}, "method": {"name": "DD-RSH-CAM supercell at one k-point, with the atoms held where r²SCAN left them after a search in PBEsol, and corrected for its size", "program": "VASP 6.6.1, with our DFT code for the band gap and the permittivities, and pydefect 0.10.1 for the correction", "known_error": "Seventeen donors' levels were 0.19 eV from measured ones on average, but the six deeper than 0.1 eV were 0.4 off and the worst 1.7."}, "notes": ["Charges from +1 to −1 were calculated, in a supercell of 56 atoms whose images lie 10.3 Å apart. There, at one mean-value k-point, away from Γ, VASP relaxed nine defect structures with PBEsol, and then, with r²SCAN, the best at each charge that the defect held. A relaxation stops, often at its first step in the second functional, once it is predicted to gain under 4 meV more in the first or 8 meV in the second, and that gain is counted. One that runs out of steps may have up to 50 meV left. The size correction (after Kumagai and Oba) uses a static permittivity of 16.8.", "Only the nearest neighbours are listed, so longer bonds may be left out.", "In our tests on nine oxides of Zn, Cd or main-group metals, DD-RSH-CAM's gap was always wider than the measured one, by 0.7 eV on average. So this gap may be too wide, and levels may lie nearer one edge or both than is given.", "The remaining notes are on the crystal's structure and ground state.", "The gap in r²SCAN is typically 20 to 30% too narrow, by our tests."], "caution": "Some of these results are doubtful; see the notes after them.", "structure": {"origin_choice": 2, "cell": {"a": 10.321}, "sites": [["Sr", "8a", 0.125, 0.125, 0.125], ["La", "16d", 0.5, 0.5, 0.5], ["O", "32e", 0.264, 0.264, 0.264]], "relaxed_in": "r²SCAN", "starting_structure": "a calculated one from the Materials Project"}, "values": {"host_band_gap_eV": 6.59, "stable_charges": null, "transition_levels": [{"charges": "+1/0", "above_valence_band_eV": null, "below_conduction_band_eV": null}]}, "ground_state": {"method": "r²SCAN", "program": "our DFT code", "energy_above_hull_meV_per_atom": 72, "magnetic_order": "none"}, "notes_on_the_results": {"notes": ["VASP then ran DD-RSH-CAM on two of the defect's structures and on the perfect cell, with the atoms held. Those are the states that were stable in r²SCAN or might become so, with any other spin that lay lowest in PBEsol but that neither of the two could hold, and the hybrid hasn't tested any other charge. The valence-band top is the perfect cell's highest level, moved by r²SCAN's step from its k-point to the true top, and the gap of 6.6 eV is DD-RSH-CAM's by our DFT code. DD-RSH-CAM's share of exact exchange falls from 100% at short range to 28% at long range, which is the inverse of the crystal's electronic permittivity, and is half way between at 0.4 Å.", "The study in r²SCAN has these doubts. At a charge of 0 the electron settles on La, whose empty 4f levels r²SCAN puts too low, so that charge's energy and levels aren't settled. The hybrid ran only on its structures, so a level beside a charge of 0 isn't settled here either.", "As the Fermi level rises through the gap, the defect's charge seems to go from +1 to 0. (+1/0) isn't settled, and came out 6.08 eV above the valence-band top and 0.51 eV below the conduction-band bottom. No negative state was found to be stable in the gap (but no starting structure put a second electron into the first one's distortion).", "Counting from the valence-band top, the study from r²SCAN's energies, in HSE06's gap of 5.1 eV, has (+1/0) at 4.65 eV. That puts (+1/0) 0.49 eV below HSE06's conduction-band bottom. That study's energy at a charge of 0 isn't plain r²SCAN's, whose self-interaction tends to spread a carrier. The trapped electron's energy is taken from its orbital, as calculated in the same structure without that carrier. Not all of that study's levels are settled.", "At a charge of +1, it has 6 O at 2.16 Å, where La had 6 O at 2.44 Å. At a charge of 0, with one unpaired electron and 53% of the atoms' spin on two La and one Sr, it has 6 O at 2.06 to 2.20 Å, where La had 6 O at 2.44 Å.", "With self-interaction taken out, the study in r²SCAN traps an electron 0.49 eV from the conduction-band bottom, at a charge of 0. Methods can differ by half an eV or more on such a carrier, even on one structure.", "Where Zr has a partly filled d or f shell, its levels are less sure, since its structures and spins come from semilocal functionals, and a hybrid too can misplace such a shell. Much of the conduction-band bottom lies on La, whose 4f levels r²SCAN misplaces, so the defect's levels are less sure than usual. At a charge of −1 the extra electrons spread widely from each of the search's usual starting structures that settled in PBEsol, whose conduction band lies too low. So three distorted starting structures were relaxed again at a k-point where that band lies 0.56 eV higher. None gave a settled structure with those electrons localised in the gap. A DX centre isn't ruled out.", "The remaining notes are on the crystal's structure and ground state.", "Another structure of this formula, one from the Materials Project in space group Pnma, lies 30 meV per atom below the crystal."]}, "run_times": {"this_property": ["Our DFT code, r²SCAN DFPT permittivity and Born charges with their ground state (14 atoms, 4×4×4 k-mesh, further k-points of its own for the field's response): 9 s on 16 vCPUs (AMD EPYC).", "Our DFT code, RPA@r²SCAN dielectric matrix at one q-point with its ground state (14 atoms, 4 k-points, 1,147 empty bands, 150 eV screening cutoff): 20 s on 16 vCPUs (AMD EPYC).", "Our DFT code, DD-RSH-CAM single point (14 atoms, 3×3×3 k-mesh): 31 s on 16 vCPUs (AMD EPYC).", "Our DFT code, DD-RSH-CAM's screened stand-in single point with band energies (14 atoms, 3×3×3 k-mesh, bands at 2 k-points): 47 s on 16 vCPUs (AMD EPYC).", "Our DFT code, r²SCAN single point (14 atoms, 4×4×4 k-mesh): 8 s on 4 vCPUs (AMD EPYC).", "Our DFT code, HSE06 single point with band energies (14 atoms, 3×3×3 k-mesh, bands at 2 k-points): 36 s on 16 vCPUs (AMD EPYC).", "Our DFT code, r²SCAN single point with band energies (14 atoms, 4×4×4 k-mesh, bands at 4 k-points): 10 s on 4 vCPUs (AMD EPYC).", "Our DFT code, r²SCAN DFPT Γ-point phonons, permittivity and Born charges with their ground state (14 atoms, 4×4×4 k-mesh, further k-points of its own for the field's response): 31 s on 16 vCPUs (AMD EPYC).", "pydefect, finite-size charge corrections, 15 runs: 2 to 4 s each on 4 vCPUs (AMD EPYC), summing to 44 s.", "Its runs, timed or not, include those on the perfect crystal, and the semilocal search for the defect's structures."]}}